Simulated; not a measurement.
{"formula": "Li4CrW3O12", "space_group": "P1", "property": "orbital make-up of the electronic states", "method": {"name": "r²SCAN+U (U = 1 eV on Cr and 3 eV on W), with Löwdin's projections of the states", "program": "our DFT code", "known_error": "In our tests on eleven compounds of Cr to Ni, VASP's U, which acts on other orbitals than our DFT code's, gave the d states 1 to 9 points more of the valence edge, in one made the lowest empty state another band's, and moved the d states' centre up by up to 0.4 eV and the anion's p down by up to 0.6 in the five where those were compared, while another choice of orbitals often changes a share by 10 to 60% of itself."}, "notes": ["Our DFT code projects the states on free atoms' orbitals, made orthogonal by Löwdin's method, and our own script averages over energy, so counts and shares are approximate.", "A shell's centre is the mean energy of the middle 80% of its filled states, over all its element's atoms, and its marks are the means around their 10% and 90% points. Its count includes its share of the bonds, so a formally empty shell has one too.", "What a shell has below the lowest energy that is counted, as in the 2s bands of N, O and F, is left out, so its count can be short.", "Energies are from the valence-band top, and states are counted down to −12 eV. A shell may have gaps between its marks, so its centre is a mean and needn't be a level. Weight in a distant band can pull a mark far out, and the centre too.", "The U lowers the filled states of the shell that it acts on and raises the empty ones, so these figures depend on its size.", "The shares of the highest filled and the lowest empty state are means over any states that are degenerate with them. Those within 0.3 eV can differ, since a flatter band nearby can outweigh that state.", "The rest of the states lies in shells that aren't named, such as most elements' outer s, or in no orbital, as between the atoms. Most metals' empty p shells aren't projected on, so their neighbours' counts and shares take in part of that weight.", "These states are calculated without spin–orbit coupling, which would split W 5d.", "The remaining notes are on the crystal's structure and ground state.", "The gap in r²SCAN+U may be too narrow, but a U on Mo or W can also open a gap in a crystal that is really a metal.", "The magnetic orders were compared without spin–orbit coupling, which is strong on W, and can change which is lowest.", "r²SCAN+U can choose the wrong magnetic order, or give one to a crystal that really has none."], "caution": "The crystal's structure or ground state is in some doubt; see the notes after the results.", "values": {"filled_shells": {"Cr 3d": {"electrons_per_atom": 4.0, "centre_eV": -3.25, "lower_mark_eV": -6.3, "upper_mark_eV": -1.3}, "W 5d": {"electrons_per_atom": 3.1, "centre_eV": -5.96, "lower_mark_eV": -7.7, "upper_mark_eV": -2.4}, "O 2p": {"electrons_per_atom": 5.0, "centre_eV": -4.42, "lower_mark_eV": -7.1, "upper_mark_eV": -2.5}}, "shares_within_0.3_eV_of_the_valence_band_top_percent": {"W 5d": 56, "O 2p": 41, "the rest": 3}, "shares_within_0.3_eV_of_the_conduction_band_bottom_percent": {"W 5d": 61, "O 2p": 19, "Cr 3d": 16, "the rest": 5}, "shares_of_the_highest_filled_state_percent": {"W 5d": 53, "O 2p": 43, "the rest": 3}, "shares_of_the_lowest_empty_state_percent": {"W 5d": 61, "Cr 3d": 19, "O 2p": 15, "the rest": 5}}, "structure": {"cell": {"a": 5.05, "b": 5.383, "c": 7.423, "alpha": 94.54, "beta": 90.29, "gamma": 90.03}, "sites": [["Li", "1a", 0, 0, 0], ["Li", "1a", 0.004, 0.106, 0.4177], ["Li", "1a", 0.4893, 0.4645, 0.0068], ["Li", "1a", 0.5122, 0.4678, 0.481], ["Cr", "1a", 0.5026, 0.0542, 0.1987], ["W", "1a", -0.0092, 0.5546, 0.7229], ["W", "1a", 0.0128, 0.5638, 0.2233], ["W", "1a", 0.4998, 0.0462, 0.6989], ["O", "1a", 0.1323, 0.5558, 0.4557], ["O", "1a", 0.1781, 0.8592, 0.762], ["O", "1a", 0.1914, 0.2624, 0.1413], ["O", "1a", 0.298, 0.7454, 0.1364], ["O", "1a", 0.3015, 0.3733, 0.7626], ["O", "1a", 0.3882, 0.0716, 0.4578], ["O", "1a", 0.6154, 0.0669, 0.9398], ["O", "1a", 0.6925, 0.7317, 0.6353], ["O", "1a", 0.7047, 0.369, 0.2567], ["O", "1a", 0.8178, 0.2559, 0.6306], ["O", "1a", 0.8198, 0.8625, 0.2517], ["O", "1a", 0.867, 0.5598, 0.9515]], "relaxed_in": "r²SCAN+U (U = 1 eV on Cr and 3 eV on W)", "starting_structure": "a calculated one from the Alexandria database"}, "ground_state": {"method": "r²SCAN+U", "program": "our DFT code", "energy_above_hull_meV_per_atom": 35, "magnetic_order": "antiferromagnetic"}, "notes_on_the_results": {"notes": ["The remaining notes are on the crystal's structure and ground state.", "Learned potentials relaxed some other structures of this formula and put them higher, and DFT didn't calculate them, so one may still be lower.", "The electrons with a U may settle in several states, and this is the lowest that a search found in this cell."]}, "run_times": {"this_property": ["Our DFT code, r²SCAN+U single point with density of states (40 atoms, 60 k-points, 528-point k-mesh for the density of states, spin-polarised): 9.6 min on 16 vCPUs (Intel Xeon)."]}}